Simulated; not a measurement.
{"formula": "PbGeS3", "space_group": "P2_1/c", "property": "effective masses", "method": {"name": "r²SCAN+rVV10 without spin–orbit coupling or phonons, as the bare bands' conductivity masses, averaged over each edge's carriers at 300 K", "program": "The DFT code and BoltzTraP2 26.3.1", "known_error": "In our tests against HSE06 with spin–orbit coupling, r²SCAN's mean masses were 8% off for the electrons of 12 semiconductors and 13% off for the holes of nine, which were mostly too light."}, "notes": ["The layers lie in the bc plane.", "A carrier's mass is the harmonic mean over directions.", "The distance to the next band is the least at one k-point, among the states within 0.1 eV of the edge.", "Spin–orbit coupling on its heavy atoms can change the masses markedly.", "Coordinates of k are in the reciprocal axes of the conventional cell.", "The remaining notes are on the crystal's structure and ground state.", "The gap in r²SCAN+rVV10 is typically 20 to 30% too narrow, by our tests."], "caution": "The crystal's structure or ground state is in some doubt; see the notes after the results.", "values": {"electron_mass_mₑ": 0.87, "electron_masses_by_direction_mₑ": {"at 6° from c": 0.48, "along b": 1.3, "at 6° from the normal to the bc plane": 1.6}, "electron_mass_within_layers_mₑ": 0.71, "electron_density_of_states_mass_mₑ": 1.1, "effective_density_of_conduction_states_at_300_K_per_cm3": 2.8e+19, "conduction_bottom_at": "Γ", "distance_to_the_next_conduction_band_eV": 0.01, "hole_mass_mₑ": 0.96, "hole_masses_by_direction_mₑ": {"along b": 0.47, "at 15° from [10−1]": 1.3, "at 12° from [101]": 4.8}, "hole_mass_within_layers_mₑ": 0.71, "hole_density_of_states_mass_mₑ": 1.7, "effective_density_of_valence_states_at_300_K_per_cm3": 5.7e+19, "valence_top_at": "zone-boundary point k = (0.5, 0, 0)", "distance_to_the_next_valence_band_eV": 0.04}, "structure": {"cell": {"a": 7.247, "b": 10.397, "c": 6.853, "beta": 105.4}, "sites": [["Pb", "4e", 0.1389, 0.0809, 0.2805], ["Ge", "4e", 0.3187, 0.7055, 0.4916], ["S", "4e", 0.0573, 0.6785, 0.9135], ["S", "4e", 0.2312, 0.5064, 0.4135], ["S", "4e", 0.4862, 0.2187, 0.6902]], "relaxed_in": "r²SCAN+rVV10", "starting_structure": "a calculated one from the Materials Project"}, "ground_state": {"method": "r²SCAN+rVV10", "program": "dft", "energy_above_hull_meV_per_atom": 0, "magnetic_order": "none"}, "notes_on_the_results": {"notes": ["The remaining notes are on the crystal's structure and ground state.", "Learned potentials relaxed some other structures of this formula and put them higher, and DFT didn't calculate them, so one may still be lower."]}, "run_times": {"this_property": ["r²SCAN+rVV10 single point with band energies, 6 runs (20 atoms, 20 k-points): from 13 s (bands at 39 k-points) to 47 s (bands at 236 k-points) on 16 vCPUs (AMD EPYC), summing to 2.9 min.", "r²SCAN+rVV10 single point with band energies (20 atoms, 20 k-points, bands at 1 k-point): 14 s on 4 vCPUs (AMD EPYC).", "BoltzTraP2, band interpolation and Boltzmann transport (20 atoms, 8 bands, 579 irreducible k-points): 17 s on 4 vCPUs (AMD EPYC).", "Together these used 49 vCPU-minutes."]}}